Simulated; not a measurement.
{"formula": "CuAuS4", "space_group": "P2/c", "property": "lattice thermal conductivity", "of": {"temperature_K": 600}, "method": {"name": "the phonons' Boltzmann equation with three-phonon, four-phonon and isotope scattering, and wave-like tunnelling between branches, on forces from r²SCAN", "program": "The DFT code, phono3py 4.13 and FourPhonon 1.3, with our own scripts for the force constants", "known_error": "In our test of r²SCAN near 300 K on 7 crystals with such strongly damped phonons, it was typically a factor of 1.4 from the measured value, and mostly too low."}, "notes": ["Cu and Au are ordered here on sites with like surroundings, over which a real sample may mix them at random. The conductivity is the ordered model's. Scattering by disorder is left out, so the disordered alloy's may be several times lower, above all where it mixes unlike masses.", "The conductivity is a mean over directions, for the perfect lattice as it is at 0 K, whether or not that survives to this temperature.", "The force constants were fitted to the forces in 118 randomly displaced supercells, without the long-range forces of Born charges, for which the crystal's gap in r²SCAN is too narrow.", "The strongest bonds set the cubic forces' share, which says little of a loosely held atom.", "The carriers' medians are weighted by the heat that each mode carries, and that of the free path needn't be the product of the other two. These medians follow whichever modes still carry the heat, so more scattering can raise them.", "Branches are counted from the lowest at each wavevector.", "The phonons' mesh has 735 wavevectors, and a listed mode's share of the heat is that of all its equivalent wavevectors together. The modes nearest Γ also stand for the longer waves that the mesh misses, so their shares, and those of the lowest frequencies, depend on the mesh.", "Tunnelling between branches is in the conductivity, and is left out of the shares of the heat and of the medians.", "An element's sites are numbered in the order in which the structure lists them.", "Wavevectors q are in the reciprocal axes of the conventional cell.", "The values leave out spin–orbit coupling.", "The remaining notes are on the crystal's structure and ground state.", "r²SCAN puts Cu's and Ag's filled d levels too high, so such a compound's gap is typically 0.6 to 1.1 eV too narrow, and can close."], "caution": "Some of these results are doubtful; see the notes after them.", "values": {"conductivity_W_per_m_K": 3.1, "conductivity_by_axis_W_per_m_K": {"a": 3.6, "b": 2.0, "c": 3.8}, "principal_conductivities_W_per_m_K": [2.0, 3.5, 3.8], "isotopically_pure_conductivity_W_per_m_K": 3.1, "conductivity_in_100_nm_grains_W_per_m_K": 2.0, "conductivity_by_axis_within_one_100_nm_grain_W_per_m_K": {"a": 2.4, "b": 1.2, "c": 2.5}, "frequency_below_which_heat_is_carried_in_100_nm_grains_cm-1": {"50%": 48, "90%": 83}, "percent_of_heat_by_the_lowest_three_branches_in_100_nm_grains": 78, "lattice_thermal_diffusivity_mm2_per_s": 1.5, "isochoric_heat_capacity_MJ_per_m3_K": 2.11, "heat_carriers": {"median_free_path_nm": 41, "median_speed_km_per_s": 2.2, "median_lifetime_ps": 16, "percent_of_heat_capacity_that_carries_half_the_heat": 0.68}, "frequency_below_which_heat_is_carried_cm-1": {"50%": 39, "90%": 75}, "percent_of_heat_by_frequency_cm-1": {"0 to 20": 17, "20 to 30": 10, "30 to 40": 24, "40 to 50": 15, "50 to 60": 13, "60 to 70": 8, "70 to 80": 5, "80 to 90": 3, "90 to 100": 1, "over 100": 4}, "percent_of_heat_by_branch": {"1": 29, "2": 27, "3": 29, "4": 5, "5": 3, "6": 2, "7 to 36": 5}, "modes_that_carry_the_most_heat": [{"branch": 3, "at": "q = (0, 1/15, 0)", "equivalent_wavevectors": 2, "frequency_cm-1": 15, "speed_km_per_s": 2.9, "lifetime_ps": 170, "percent_of_heat": 3.5}, {"branch": 3, "at": "q = (1/7, 0, −1/7)", "equivalent_wavevectors": 2, "frequency_cm-1": 32, "speed_km_per_s": 4.6, "lifetime_ps": 34, "percent_of_heat": 2.3}, {"branch": 2, "at": "q = (1/7, 0, −1/7)", "equivalent_wavevectors": 2, "frequency_cm-1": 17, "speed_km_per_s": 2.5, "lifetime_ps": 110, "percent_of_heat": 2.2}, {"branch": 2, "at": "q = (0, 0, 1/7)", "equivalent_wavevectors": 2, "frequency_cm-1": 18, "speed_km_per_s": 3.0, "lifetime_ps": 79, "percent_of_heat": 2.2}, {"branch": 3, "at": "q = (1/7, 1/15, −1/7)", "equivalent_wavevectors": 4, "frequency_cm-1": 37, "speed_km_per_s": 4.2, "lifetime_ps": 24, "percent_of_heat": 2.2}, {"branch": 3, "at": "q = (1/7, 1/15, 0)", "equivalent_wavevectors": 4, "frequency_cm-1": 39, "speed_km_per_s": 4.2, "lifetime_ps": 22, "percent_of_heat": 2.1}, {"branch": 3, "at": "q = (1/7, 0, 0)", "equivalent_wavevectors": 2, "frequency_cm-1": 35, "speed_km_per_s": 4.6, "lifetime_ps": 28, "percent_of_heat": 2.0}, {"branch": 1, "at": "q = (0, 1/15, 0)", "equivalent_wavevectors": 2, "frequency_cm-1": 12, "speed_km_per_s": 2.3, "lifetime_ps": 130, "percent_of_heat": 1.7}], "heat_capacity_weighted_anharmonic_linewidth_percent_of_frequency": 5.1, "cubic_forces_at_classical_thermal_displacements_percent_of_harmonic": 25, "four_phonon_percent_of_heat_carrying_phonons_scattering": 14, "tunnelling_percent_of_conductivity": 5}, "structure": {"cell": {"a": 7.634, "b": 4.256, "c": 8.41, "beta": 123.22}, "sites": [["Cu", "2e", 0, 0.0489, 0.25], ["Au", "2b", 0.5, 0.5, 0], ["S", "4g", 0.1952, 0.3904, 0.1919], ["S", "4g", 0.2803, 0.1353, 0.0341]], "relaxed_in": "r²SCAN", "starting_structure": "a calculated one from the Alexandria database"}, "ground_state": {"method": "r²SCAN", "program": "dft", "energy_above_hull_meV_per_atom": 37, "magnetic_order": "none"}, "notes_on_the_results": {"notes": ["The direction of the lowest principal value lies along b.", "The conductivity would be 16% higher without four-phonon scattering, and unchanged in the relaxation-time approximation.", "Our own correction for the longest sound waves, which phono3py's mesh samples poorly, gives 13% of the conductivity.", "The grains' walls are taken to scatter every phonon. The conductivity in grains includes 0.17 W/(m K) of tunnelling, which was calculated again with the walls' scattering added to the modes' widths. The values by axis within one grain include tunnelling.", "Tunnelling isn't calculated again for the mean values without four-phonon scattering and with one isotope of each element, but is held at 0.17 W/(m K).", "By the fitted force constants, the lowest optical mode at Γ is 73 cm⁻¹, moving the atoms mostly along b, with 87% of its kinetic energy on Au and 11% on S (11% on S2); and the lowest mode of the waves that double the cell, at q = (1/2, 0, 1/2), is 50 cm⁻¹, moving the atoms mostly along b, with 58% of its kinetic energy on Au, 22% on S (11% on S2 and 11% on S1) and 19% on Cu. A mode can be low because its atoms are heavy, so these shares needn't show which atom is held most loosely.", "At 600 K its phonons are strongly damped. Heat then also shifts their frequencies, which is left out, and can change the value by a third or more.", "A separate calculation of its harmonic spectrum, by frozen waves, found no imaginary mode at its own wavevectors."]}, "run_times": {"this_property": ["Drawing of randomly displaced supercells: 2 s on 4 vCPUs (AMD EPYC).", "r²SCAN single point, 122 runs: from 12 s (36 atoms, 3×3×3 k-mesh) to 2.4 min (60 atoms, 36 k-points) on 16 vCPUs, summing to 69 min.", "phono3py and FourPhonon, phonon Boltzmann transport with three-phonon scattering and randomly sampled four-phonon processes, after a fit of force constants to given forces (12 atoms, 735 three-phonon q-points): 4.9 min on 16 vCPUs (AMD EPYC).", "Together these used 20 vCPU-hours."]}}